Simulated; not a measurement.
{"formula": "Co5PtS8", "space_group": "F-43m", "property": "magnetic moments under pressure", "method": {"name": "r²SCAN, from cells of slightly less and more volume with the shape and atoms relaxed, at 0 K", "program": "dft", "known_error": "In our tests of r²SCAN on three strongly magnetic metals, the net moment's fall with pressure was within 12% of the measured one in two of them, but three times too small in YFe₂, and in 29 crystals whose d ln m/d ln V was 1 or more, another meta-GGA found no magnetic order in half, and typically differed by a factor of two in the rest."}, "notes": ["The values leave out spin–orbit coupling.", "The remaining notes are on the crystal's structure and ground state.", "Without a U, r²SCAN can turn an insulating sulfide or selenide with moments into a metal, as r²SCAN did GaV₄S₈ in our tests, though most such metals had no gap in HSE06 either.", "r²SCAN can give a metal moments that are too large, or that the real one lacks, and can choose the wrong order."], "structure": {"cell": {"a": 9.466}, "sites": [["Co", "4a", 0, 0, 0], ["Co", "16e", 0.625, 0.625, 0.625], ["Pt", "4c", 0.25, 0.25, 0.25], ["S", "16e", 0.3897, 0.3897, 0.3897], ["S", "16e", 0.8641, 0.8641, 0.8641]], "relaxed_in": "r²SCAN", "starting_structure": "a guess, made by putting other elements into another crystal's structure, and relaxing or resizing it with learned potentials"}, "values": {"log_moment_slope_with_log_volume": 2.98, "hydrostatic_bulk_modulus_GPa": 121}, "ground_state": {"method": "r²SCAN", "program": "dft", "energy_above_hull_meV_per_atom": 51, "magnetic_order": "ferromagnetic"}, "notes_on_the_results": {"notes": ["With 2% less and more volume (steps of 0.02 in ln V), and the shape and atoms relaxed, in the same magnetic order, the pressure changes by +2.53 and −2.32 GPa, which is a bulk modulus of 121 GPa.", "The integral of the spin density's size, which is 0.22 μB per atom, changes by −6.22% when squeezed and by +5.71% when stretched, so d ln m/d ln V is 2.98. The net moment changes by +0.022 and −0.024 μB per formula unit."]}, "run_times": {"this_property": ["r²SCAN relaxation in a fixed cell, 3 runs (14 atoms, 432 k-points, spin-polarised): from 18 s (3 steps) to 24 s (4 steps) on 16 vCPUs (AMD EPYC), summing to 65 s."]}}